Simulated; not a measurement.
{"formula": "MgCu8", "space_group": "I4/mmm", "property": "optical response and colour of a metal", "method": {"name": "r²SCAN", "program": "dft", "known_error": "In our tests on 21 metals, its reflectance near 633 nm missed the measured one by 4 percentage points in the median, but by 19 to 28 in copper, TiN and AuAl₂, and in an earlier test by 38 in VN."}, "notes": ["The spectrum is that of independent particles, without local fields or spin–orbit coupling. The free electrons' damping isn't calculated, but taken as 0.1 eV. The transitions between bands are smeared by 0.1 eV, and their lifetimes, which would smooth peaks and dips, are left out.", "A reflectance is a flat surface's at normal incidence, and the colour is that of its mirror reflection in daylight. They and ε are means over polarisations. The film is free-standing and has that mean ε, and the sunlight is AM1.5G. The sphere is far smaller than the wavelength, and a value for a range is a mean over photon energy.", "r²SCAN puts the filled d bands of Cu too high, so any transitions from them begin too low, in a true metal by some tenths of an eV.", "The lowest plasmon is taken as the first energy at which ε₁ rises through zero with an ε₂ under 2, or under 5 if that zero is sharp. The strongest peak of energy loss can lie far higher. Over 8 eV ε₁ often grazes zero, so the plasmon can be many eV wide, and another zero could have counted. Its energy hasn't been tested against measurement."], "structure": {"cell": {"a": 7.71, "c": 3.656}, "sites": [["Mg", "2a", 0, 0, 0], ["Cu", "8h", 0.3279, 0.3279, 0], ["Cu", "8i", 0.3381, 0, 0]], "relaxed_in": "r²SCAN", "starting_structure": "a calculated one from the Alexandria database"}, "values": {"unscreened_plasma_energy_of_free_electrons_eV": 7.91, "least_unscreened_plasma_energy_over_polarisations_eV": 7.67, "polarisation_of_plasmon_and_onset": "none, as they are those of the mean ε", "lowest_plasmon_eV": 10.12, "interband_onset_eV": null, "reflectance_percent": {"450 nm": 55, "550 nm": 65, "633 nm": 82, "650 nm": 85}, "permittivity_at_633_nm": {"ε1": -12, "ε2": 4.6}, "interband_ε2": {"0.5 eV": 42, "0.75 eV": 13, "1 eV": 6.3, "1.25 eV": 3.5, "1.5 eV": 2.3, "2 eV": 4.2, "3 eV": 6.2, "5 eV": 6.4}, "plasmonic_quality_−ε1/ε2_at_633_nm": 2.5, "colour_CIELAB": {"L*": 86, "a*": 5, "b*": 11, "C*": 12}, "sunlight_absorbed_by_an_opaque_piece_percent": 18, "daylight_through_a_10_nm_film_percent": 46, "width_of_hyperbolic_range_eV": 0.0, "absorption_of_a_small_sphere_in_water_um2_per_um3": {"400 to 700 nm": 31, "700 to 1350 nm": 0.83}, "mean_interband_ε2_from_800_to_2500_nm": 9.8}, "ground_state": {"method": "r²SCAN", "program": "dft", "energy_above_hull_meV_per_atom": 34, "magnetic_order": "none"}, "notes_on_the_results": {"notes": ["The free electrons' plasma energy is 7.91 eV (7.7 across c and 8.4 along c). With the transitions between bands, the lowest plasmon lies at 10.12 eV, where the mean ε₁ rises through zero and ε₂, with the free electrons' part, is 1.6.", "Up to 8 eV, the mean ε₂ of the transitions between bands has a local peak of 7.8 at 3.6 eV. It is already over 1 at 0.3 eV, the lowest energy that is looked at, so no onset is given. A clear window, in which it stays under 1 just above the plasmon, is looked for only where the plasmon lies under 5 eV.", "At 633 nm, depending on the polarisation, it reflects 83% across c and 80% along c, a contrast of 2 points by the unrounded values.", "The absorption of a small sphere of it in water has no strong, clear peak between 0.5 and 5 eV, but rises to 81 μm² per μm³ by 5 eV. The sphere's plasmon needs ε₁ near −3.5 and a small ε₂."]}, "run_times": {"this_property": ["r²SCAN single point with independent-particle optics (9 atoms, 648 k-points, 119 bands, k·p interpolation between the k-points): 44 s on 4 vCPUs (AMD EPYC)."]}}